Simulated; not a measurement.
{"title": "Selective deposition: RuO₄ [ruthenium tetroxide] on a layer of the inhibitor HCOOH [formic acid] on bare Cu(111)", "layer": {"each_molecule_binds_by": "HCOOH → CHO₂* + ½ H₂", "molecules_in_the_full_cell": 10, "molecules_per_nm2": 6.7, "note": "The layer is taken as given here, whether or not it would form and last at a process's temperature."}, "notation": "A star marks what is bound to the surface, and an inhibitor's group is written as its formula in square brackets.", "series": [{"series": "Selective deposition: RuO₄ [ruthenium tetroxide] on a layer of HCOOH [formic acid] on each surface", "what_changes": "the surface"}, {"series": "Selective deposition: each precursor on a layer of HCOOH [formic acid] on bare Cu(111)", "what_changes": "the precursor"}, {"series": "Selective deposition: RuO₄ [ruthenium tetroxide] on a layer of each inhibitor on bare Cu(111)", "what_changes": "the inhibitor"}], "method": {"slab": "The slab was cut from the bulk crystal, with 4 atomic layers. The lowest 2 are held at the bulk's places. Its pattern was then repeated in a wider cell. Learned potentials proposed the layer's packing. For this record DFT relaxed all but the 54 held atoms of the slab's 148 (Cu₁₀₈C₁₀H₁₀O₂₀), in a periodic cell of 13.08 by 13.08 Å at 120° (1.48 nm²) that is 25 Å high. Those atoms and that height are the full layer's.", "dft": "Plane-wave PAW DFT, with a cutoff of 540 eV (around which the plane waves fade out), a 2×2 mesh of k-points shifted from Γ by 0.5 and 0.5 of a step, Gaussian smearing of 0.2 eV and a dipole correction. Each gas is one molecule in a box, at the same cutoff. Structures were converged on r²SCAN+rVV10's own forces, to 0.05 eV/Å, or at worst 0.1, unless a doubt says otherwise, by our optimiser, in which a learned potential only chooses the next point. Each energy is then a single point with a search for lower electronic states, magnetic ones included. The values in optB88-vdW and rev-vdW-DF2 are such single points on r²SCAN+rVV10's structures, and not those methods' own minima or saddles.", "search": "The structures were proposed by the potential PET-MAD (PET-MAD-S 1.6, learned from r²SCAN without spin), with D3(BJ) added. For binding, the whole precursor was dropped on the layer from up to 32 starts, and the lowest were briefly annealed with the layer. A reaction's own start counts as bound too, unless the potential's way in to it has a hump that would hinder it. A lower start behind such a hump is noted, or listed as a reaction if it binds by over 1.8 eV. Each search's energies count from the lowest, in DFT, of a few forms of the layer alone, among them any lower one that it had itself made. These reactions were searched, unless a note says otherwise: the sort that is fastest on the clean face and up to two others, at the roomiest places that the layer leaves, and the likeliest of a few sorts of attack on the inhibitor. For each, the precursor was lowered into the layer from up to 32 starts, held with its bonds half made, and annealed. The lowest structures were climbed to saddles, or scanned along those bonds. Where the top was low, the precursor was also drawn back out by stages, to look for a higher point on its way in. DFT then converged the best path's top and its products, but didn't follow the path between them. A saddle has a negative curvature in DFT along the reacting bonds, and may have soft unstable motions besides. Where none was reached, the top is a structure that springs held, without the springs' energy, which can lie above or below the true saddle. Where the way in has a top too, the values are for the one whose free energy at 500 K is estimated to be higher, and each rate takes whichever is higher by its own method and temperature. A second learned potential also annealed some of the best structures, and its structure is used where DFT found that clearly lower. A lower pose or path, or another reaction altogether, may exist.", "warnings": "The optimiser's points go through the program's interface for dynamics, which can warn of a trajectory's energy whenever the search jumps to an unrelated structure. A real change of electronic state at a given structure shows against its single point, and is then listed as a doubt.", "states": "All of these are r²SCAN+rVV10's, unless a key names another method. An atom's number is its place in the cell, and a bonded neighbour is any atom within about 1.3 times the sum of the covalent radii, which at a saddle can be a mere contact. Energies count from the surface before the step, with any arriving gas far away. Atoms' moments are Hirshfeld's. The dipole is the whole cell's, and is positive where its positive end is on top. The room above a site is the mean distance to the inhibitors' nearest heavy atom from points 1.5, 3 and 4.5 Å above it, each counted up to 6 Å. Positions are those of the precursor and the atoms that hold it, with the vacuum along +z.", "rates": "Rates are by transition-state theory, from each named method's energies on r²SCAN+rVV10's structures, with a value for each temperature. The spread is the range of the methods' logarithms. rev-vdW-DF2 and optB88-vdW are close kin, so their agreement shows little. Gases are ideal, with their translation, rigid rotation, symmetry number and spin. Vibrations from the clean face are r²SCAN+rVV10's harmonic ones for the same sort of state without the inhibitor, so they leave out any entropy that crowding takes. Estimated vibrations come from a rule of ours, which turns a gas's rigid motions into soft vibrations and is fitted to calculated ones, so their prefactors are only typical ones. On 919 calculated states, most of them outside that fit, it misses the free energy's thermal part by 12% on average (about 13-fold in a rate at 280 °C), and by far more with bulky ligands, so it's shifted to match a like calculated state where there is one. Every site is taken to cover 0.2 nm², to match the calculated one, to ignore its neighbours and to trap each molecule that strikes it while it's empty. Desorption follows from that by detailed balance. “At once” marks a constant over kT/h, about 10¹³ s⁻¹, where this theory fails and no spread is given. A reaction's rate is how fast an unreacted site is converted for good, if that were its only reaction. A product can fall back until its by-product leaves, or until a further step uses it up, which is assumed to take a second. Only the time that a site spends unreacted is counted, so a rate can exceed that step's. The rate includes the wait for a molecule, so it can't exceed the collisions, and methods that all reach that limit may still differ on the barrier. Tunnelling, other conformers and a weakly bound molecule's free gliding are left out, so the spread isn't the whole error. These are single steps on an ideal face, and not rates of growth."}, "known_errors": ["This method's transition states missed our check against measurements: r²SCAN+rVV10 put 18 of 19, mostly of small molecules on silicon and metals, lower against the gas than experiments do, and was off by 0.38 eV on average (76% of their mean size, or 3.7 decades in a rate at 250 °C), and rev-vdW-DF2 by 0.30 eV (59%). A second check judged r²SCAN+rVV10's mean errors by pass marks that we fixed beforehand. Its measurements are mostly of small molecules, and its desorptions mostly of weakly bound ones, near 200 K. The 55 free-energy barriers to desorption from metals were 22% off, mostly too high, which passes, but is no better than guessing one value for all (rev-vdW-DF2 was 30% off, mostly too low, and misses). Without Au and Ag r²SCAN+rVV10's error is 32%, which would miss. The 31 on bare oxides and graphite were 18% off, which passes (rev-vdW-DF2 was 29% off, and misses). The 20 prefactors of desorption were 1.5 decades off, mostly too high, which only just passes, but is no better than guessing one value for all. The 16 free-energy barriers to a first reaction on metals were 26% off, mostly too low, which misses (rev-vdW-DF2 was 26% off, mostly too low, and misses). The 14 free-energy barriers to a layer's decomposition on metals were 51% off, mostly too high, which misses, and is no better than guessing one value for all (rev-vdW-DF2 was 50% off, and misses). The worst was four times too high, in a perfect layer that left its fragments no free site, and 3 more layers gave no value. The 10 chances that a precursor reacts at a collision were 4.2 decades off, too high in 8, which misses, and is no better than guessing one value for all (rev-vdW-DF2 was 4.0 decades off, too high in 8, and misses). About half of those references are our estimates from the dose that saturates a face, whereas the calculation is for its best site. The 12 chances that H₂ or CH₄ reacts at a collision with a metal were 1.6 decades off, too high in 12, which passes (rev-vdW-DF2 was 1.0 decades off, too high in 10, and passes). The 43 full layers' densities were 27% off, which misses. On metals the outcome was right for 42 of 43 molecules that react on heating, and 18 of 27 that leave whole, which misses. Another 5 of its slowest cases hadn't ended. No rate was checked for a precursor of Mo, Ru or Hf, on a native oxide, or for any precursor on a layer.", "The layer is one packing in a small periodic cell, on an ideal slab, and a missing molecule repeats in every cell. A real layer has a range of gaps, and boundaries and dirt, and can spread aside to make room. A co-reactant can also change it, as by hydrolysing a silane's remaining ligands. So these numbers don't say whether a real film grows. No barrier in a layer has been checked against a measurement.", "Forty cases on layers were searched again, from another seed and with twice the effort. In r²SCAN+rVV10, 76 bound states moved by 0.06 eV on average (5% of the binding), and three were lower by 0.2 to 0.9 eV. 126 reactions' tops moved by 0.15 eV (13% of their mean distance from the gas's level): 12 were lower by 0.2 to 1.3 eV, and 14 higher by 0.2 to 1.0. So the fastest rate at 250 °C moved over a hundredfold on 17 of 75 faces. Both searches share their potentials and their rules for sites, and can miss the same path.", "Outside the rates, energies are electronic ones, extrapolated to no smearing, with no zero-point, thermal or entropy terms and no spin–orbit coupling. They hold for this slab and coverage, and the slab's size wasn't varied for this case.", "These are calculated steps on ideal slabs, and no forecast of whether or where a film grows, even where the methods agree. A rule that we built on such steps called 22 of 50 published cases of selective deposition rightly (44%), where always saying “no selectivity” gets 25."], "on_the_full_layer": {"the_layer_alone": {"room_above_the_roomiest_site_Å": 2.0, "work_function_eV": 3.89, "dipole_e_Å": 0.85}, "binding": {"doubts": ["Some of these results are doubtful; see the notes after them."], "value": {"quantity": "adsorption energy of the whole precursor, which is negative where it binds", "eV": {"r²SCAN+rVV10": -1.59, "optB88-vdW": -1.1, "rev-vdW-DF2": -0.9}, "agreement": "The slab's 3 methods with dispersion agree on the sign, and span 0.69 eV, or 43% of r²SCAN+rVV10's value."}, "held_by": "bonding of its O to the face's Cu", "shortest_distances_Å": {"its O to the face's Cu": 2.0}, "height_of_its_Ru_above_the_undisturbed_layer's_highest_heavy_atom_Å": 0.7, "bader_charge_of_the_bound_molecule_e": -0.81, "notes_on_the_results": {"doubts": ["The search moved inhibitors by up to 2.0 Å across the face, and the energies include that. No barrier to those moves was calculated, so the layer may block more than this shows."]}}, "reactions": [{"sort": "scission of its Ru–O bond", "equation": "RuO₄ → RuO₃* + O*", "outcome": "DFT converged a saddle.", "doubts": ["Some of these results are doubtful; see the notes after them."], "values": [{"quantity": "energy of the saddle, from the layer and the gas apart", "eV": {"r²SCAN+rVV10": -0.3, "optB88-vdW": -0.07, "rev-vdW-DF2": 0.27}, "agreement": "The slab's 3 methods with dispersion disagree on the sign, and span 0.57 eV, or 190% of r²SCAN+rVV10's value."}, {"quantity": "barrier, from the bound precursor to the saddle", "eV": {"r²SCAN+rVV10": 1.29, "optB88-vdW": 1.02, "rev-vdW-DF2": 1.18}, "agreement": "The slab's 3 methods with dispersion span 0.27 eV, or 21% of r²SCAN+rVV10's value."}, {"quantity": "that top less the same reaction's on the clean face, each from its own reactants apart, in its own cell and at its own best site, which needn't be the same one", "eV": {"r²SCAN+rVV10": 2.51, "optB88-vdW": 1.82, "rev-vdW-DF2": 2.07}, "agreement": "The slab's 3 methods with dispersion agree on the sign, and span 0.69 eV, or 27% of r²SCAN+rVV10's value."}, {"quantity": "reaction energy with all the products on the surface, from the layer and the gas apart", "eV": {"r²SCAN+rVV10": -0.9, "optB88-vdW": -0.78, "rev-vdW-DF2": -0.42}, "agreement": "The slab's 3 methods with dispersion agree on the sign, and span 0.48 eV, or 53% of r²SCAN+rVV10's value."}], "states": [{"state": "the reaction's top", "energy_eV": -0.3, "lengths_Å": {"Ru149–O150": 2.52, "Ru149–Cu86": 2.4, "O150–Cu103": 1.88}, "height_of_its_Ru_above_the_undisturbed_layer's_highest_heavy_atom_Å": 1.1, "bonded_neighbours_Å": {"Cu86": "O151 1.87, O150 1.88, O121 2.02, Ru149 2.40", "Cu103": "O150 1.88, 8 Cu at 2.44 to 2.60", "Ru149": "O152 1.70, O153 1.71, O151 1.80, Cu86 2.40", "O150": "Cu90 1.86, Cu86 1.88, Cu103 1.88"}, "bader_charges_e": {"Cu86": 1.01, "Cu103": 0.33, "Ru149": 1.89, "O150": -1.05}, "moments_muB": {"cell": 1.59, "Cu86": -0.03, "Cu103": -0.01, "Ru149": 0.98, "O150": 0.05}, "work_function_eV": 4.75, "dipole_e_Å": 0.15}, {"state": "the products on the surface", "energy_eV": -0.9, "lengths_Å": {"Ru149–O150": 3.73, "Ru149–Cu86": 2.46, "O150–Cu103": 1.89}, "height_of_its_Ru_above_the_undisturbed_layer's_highest_heavy_atom_Å": 1.8, "bonded_neighbours_Å": {"Cu86": "O151 1.81, O150 1.84, O121 2.14, Ru149 2.46", "Cu103": "O150 1.89, 8 Cu at 2.44 to 2.59", "Ru149": "O153 1.68, O152 1.68, O151 1.81, Cu86 2.46", "O150": "Cu86 1.84, Cu90 1.86, Cu103 1.89"}, "bader_charges_e": {"Cu86": 1.07, "Cu103": 0.35, "Ru149": 1.66, "O150": -1.08}, "work_function_eV": 4.73, "dipole_e_Å": 0.16}], "notes_on_the_results": {"doubts": ["Its saddle wasn't followed down to the reactants and the products.", "The search moved inhibitors by up to 2.0 Å across the face, and the energies include that. No barrier to those moves was calculated, so the layer may block more than this shows.", "The search drew one of the face's own Cu atoms 2.4 Å up, and the energies include that. No barrier to that was calculated.", "The search drew one of the face's own Cu atoms 2.4 Å up in the products, and the energies include that. No barrier to that was calculated."]}}, {"sort": "an attack at a C–H bond of the inhibitor's, whose carbon is bonded to O", "equation": "[CO₂]H* + RuO₄ → [CO₂]ORuO₂(OH)*", "outcome": "DFT converged a saddle, which in the learned potential leads from the whole precursor to the products. On the way in between the inhibitors, the potential found no hump that lay above both its own top of the reaction and a level 1.1 eV under the gas.", "values": [{"quantity": "energy of the saddle, from the layer and the gas apart", "eV": {"r²SCAN+rVV10": -0.35, "optB88-vdW": -0.06, "rev-vdW-DF2": 0.09}, "agreement": "The slab's 3 methods with dispersion disagree on the sign, and span 0.44 eV, or 126% of r²SCAN+rVV10's value."}, {"quantity": "barrier, from the bound precursor to the saddle", "eV": {"r²SCAN+rVV10": 1.24, "optB88-vdW": 1.04, "rev-vdW-DF2": 0.99}, "agreement": "The slab's 3 methods with dispersion span 0.25 eV, or 20% of r²SCAN+rVV10's value."}, {"quantity": "reaction energy with all the products on the surface, from the layer and the gas apart", "eV": {"r²SCAN+rVV10": -1.93, "optB88-vdW": -1.27, "rev-vdW-DF2": -1.13}, "agreement": "The slab's 3 methods with dispersion agree on the sign, and span 0.80 eV, or 41% of r²SCAN+rVV10's value."}], "states": [{"state": "the reaction's top", "energy_eV": -0.35, "lengths_Å": {"H112–O150": 1.15, "C110–O151": 2.33, "C110–H112": 1.41}, "height_of_its_Ru_above_the_undisturbed_layer's_highest_heavy_atom_Å": 1.0, "bonded_neighbours_Å": {"C110": "O109 1.23, O111 1.25", "H112": "O150 1.15", "O150": "H112 1.15, Ru149 1.80", "O151": "Ru149 1.81, Cu90 1.93"}, "bader_charges_e": {"C110": 1.67, "H112": 0.43, "O150": -0.81, "O151": -0.89}, "moments_muB": {"cell": 0.27, "C110": -0.01, "H112": 0.0, "O150": 0.01, "O151": 0.01}, "work_function_eV": 4.75, "dipole_e_Å": 0.15}, {"state": "the products on the surface", "energy_eV": -1.93, "lengths_Å": {"H112–O150": 0.97, "C110–O151": 1.36, "C110–H112": 2.43}, "height_of_its_Ru_above_the_undisturbed_layer's_highest_heavy_atom_Å": 0.9, "bonded_neighbours_Å": {"C110": "O109 1.26, O111 1.26, O151 1.36", "H112": "O150 0.97", "O150": "H112 0.97, Ru149 1.91", "O151": "C110 1.36, Cu90 2.04, Ru149 2.05"}, "bader_charges_e": {"C110": 2.28, "H112": 0.57, "O150": -1.0, "O151": -1.15}, "moments_muB": {"cell": 0.01, "C110": 0.0, "H112": 0.0, "O150": 0.0, "O151": -0.01}, "work_function_eV": 4.92, "dipole_e_Å": 0.01}], "positions_Å": {"the reaction's top": "Cu90 -5.81 10.02 12.20; O109 -5.81 7.06 14.12; C110 -4.76 7.59 14.48; O111 -3.63 7.57 13.94; H112 -4.87 8.30 15.70; O125 -6.71 12.14 14.19; Ru149 -5.85 10.49 15.68; O150 -5.17 9.04 16.52; O151 -5.37 9.80 14.07; O152 -7.48 10.42 16.15; O153 -4.85 11.75 16.23"}}], "rates": {"celsius": [150, 250, 350], "gas_pressure_Pa": 10, "log10_collisions_with_a_site_per_second": [4.3, 4.3, 4.2], "the_whole_molecule": {"vibrations": "estimated", "entropy_of_adsorption_J_per_mol_K_at_250_C_and_1_bar": -172, "desorption": {"log10_prefactor_per_second_at_250_C": 17.0, "arrhenius_activation_energy_eV_at_250_C": {"r²SCAN+rVV10": 1.58, "rev-vdW-DF2": 0.89, "optB88-vdW": 1.09}, "log10_rate_constant_per_second": {"r²SCAN+rVV10": [-1.8, 1.8, 4.2], "rev-vdW-DF2": [6.4, 8.4, 9.8], "optB88-vdW": [4.1, 6.6, 8.2], "spread": [8.2, 6.6, 5.6]}}, "log10_share_of_sites_taken_if_it_did_not_react": {"r²SCAN+rVV10": [0.0, 0.0, -0.3], "rev-vdW-DF2": [-2.1, -4.2, -5.6], "optB88-vdW": [-0.2, -2.3, -4.0], "spread": [2.1, 4.2, 5.3]}}, "reactions": [{"equation": "RuO₄ → RuO₃* + O*", "note": "By r²SCAN+rVV10 at 150 °C its product mostly falls back, so its rate rests on the assumed further step, and would be higher if that is quicker.", "vibrations": "from the clean face and estimated", "over_its_transition_state_from_the_bound_molecule": {"log10_prefactor_per_second_at_250_C": 13.2, "log10_rate_constant_per_second": {"r²SCAN+rVV10": [-2.7, 0.3, 2.4], "rev-vdW-DF2": [-1.4, 1.4, 3.3], "optB88-vdW": [0.4, 2.9, 4.5], "spread": [3.1, 2.6, 2.1]}}, "log10_rate_per_site_per_second_if_it_were_the_only_reaction": {"r²SCAN+rVV10": [-8.1, -6.4, -5.5], "rev-vdW-DF2": [-7.6, -8.5, -9.1], "optB88-vdW": [-3.9, -5.1, -6.2], "spread": [4.2, 3.4, 3.6]}}, {"equation": "[CO₂]H* + RuO₄ → [CO₂]ORuO₂(OH)*, where the inhibitor's group is in square brackets", "vibrations": "estimated", "over_its_transition_state_from_the_bound_molecule": {"log10_prefactor_per_second_at_250_C": 13.2, "arrhenius_activation_energy_eV_at_250_C": {"r²SCAN+rVV10": 1.23, "rev-vdW-DF2": 0.98, "optB88-vdW": 1.03}, "log10_rate_constant_per_second": {"r²SCAN+rVV10": [-1.5, 1.3, 3.2], "rev-vdW-DF2": [1.5, 3.7, 5.2], "optB88-vdW": [0.9, 3.2, 4.8], "spread": [3.0, 2.4, 2.0]}}, "log10_reverse_rate_constant_per_second": {"r²SCAN+rVV10": [-5.7, -2.2, 0.1], "rev-vdW-DF2": [-1.4, 1.2, 3.0], "optB88-vdW": [-1.4, 1.3, 3.1], "spread": [4.3, 3.5, 3.0]}, "log10_chance_that_a_colliding_molecule_reacts_before_it_leaves": {"r²SCAN+rVV10": [-0.2, -0.6, -1.4], "rev-vdW-DF2": [-4.9, -6.0, -7.6], "optB88-vdW": [-3.2, -4.6, -6.5], "spread": [4.7, 5.4, 6.2]}, "log10_rate_per_site_per_second_if_it_were_the_only_reaction": {"r²SCAN+rVV10": [-1.5, 1.3, 2.5], "rev-vdW-DF2": [-0.6, -1.7, -3.4], "optB88-vdW": [0.7, -0.4, -2.2], "spread": [2.2, 3.0, 5.9]}}]}}, "on_the_layer_with_one_molecule_missing": {"the_layer_alone": {"room_above_the_roomiest_site_Å": 3.0, "work_function_eV": 3.98, "dipole_e_Å": 0.77}, "binding": {"value": {"quantity": "adsorption energy of the whole precursor, which is negative where it binds", "eV": {"r²SCAN+rVV10": -2.51, "optB88-vdW": -1.91, "rev-vdW-DF2": -1.74}, "agreement": "The slab's 3 methods with dispersion agree on the sign, and span 0.77 eV, or 31% of r²SCAN+rVV10's value."}, "held_by": "bonding of its O to the face's Cu", "shortest_distances_Å": {"its O to the face's Cu": 1.89}, "height_of_its_Ru_above_the_undisturbed_layer's_highest_heavy_atom_Å": 0.3, "bader_charge_of_the_bound_molecule_e": -1.14}, "reactions": [{"sort": "scission of its Ru–O bond", "equation": "RuO₄ → RuO₃* + O*"}], "not_searched": ["No further reaction was searched, since in the learned potential the precursor reacts freely with the face itself."], "rates": {"celsius": [150, 250, 350], "gas_pressure_Pa": 10, "log10_collisions_with_a_site_per_second": [4.3, 4.3, 4.2], "the_whole_molecule": {"vibrations": "estimated", "entropy_of_adsorption_J_per_mol_K_at_250_C_and_1_bar": -172, "desorption": {"log10_prefactor_per_second_at_250_C": 17.0, "arrhenius_activation_energy_eV_at_250_C": {"r²SCAN+rVV10": 2.5, "rev-vdW-DF2": 1.72, "optB88-vdW": 1.9}, "log10_rate_constant_per_second": {"r²SCAN+rVV10": [-12.8, -7.0, -3.2], "rev-vdW-DF2": [-3.5, 0.4, 3.1], "optB88-vdW": [-5.7, -1.3, 1.6], "spread": [9.3, 7.4, 6.3]}}, "log10_share_of_sites_taken_if_it_did_not_react": {"r²SCAN+rVV10": [0.0, 0.0, 0.0], "rev-vdW-DF2": [0.0, 0.0, 0.0], "optB88-vdW": [0.0, 0.0, 0.0], "spread": [0.0, 0.0, 0.0]}}, "reactions": [{"equation": "RuO₄ → RuO₃* + O*"}]}}, "run_times": ["annealing of the layer with the learned potential PET-MAD and D3(BJ), 2 runs (144 to 148 atoms): 318 to 647 s each on 16 vCPUs (AMD EPYC).", "search for the precursor's poses on the layer with the learned potential PET-MAD and D3(BJ), 2 runs (149 to 153 atoms): 673 to 816 s each on 16 vCPUs (AMD EPYC).", "search for the precursor's reaction in the layer with the learned potential PET-MAD and D3(BJ), 3 runs (149 to 153 atoms): 1,887 to 3,941 s each on 16 vCPUs (AMD EPYC).", "r²SCAN+rVV10 relaxation of a molecule in the DFT code, with the learned potential PET-MAD choosing the steps (5 atoms): 27 s on 8 vCPUs (AMD EPYC).", "r²SCAN+rVV10 single point of a molecule in the DFT code, with a search for lower electronic states (5 atoms): 35 s on 8 vCPUs (AMD EPYC).", "r²SCAN+rVV10 relaxation, with the learned potential PET-MAD choosing the steps, 13 runs (144 to 153 atoms): 166 to 1,733 s each on 16 vCPUs (AMD EPYC, Intel Xeon).", "anneals by molecular dynamics, and relaxations with a learned potential, and not DFT, 8 runs (149 to 153 atoms): 72 to 219 s each on one shared H100.", "r²SCAN+rVV10 single point, with a search for lower electronic states, 10 runs (144 to 153 atoms): 807 to 3,893 s each on 16 vCPUs (AMD EPYC, Intel Xeon).", "r²SCAN+rVV10 relaxation, with the learned potential PET-MAD choosing the steps, 3 runs (149 to 153 atoms): 778 to 1,958 s each on 32 vCPUs (Intel Xeon).", "r²SCAN+rVV10 single point, with a search for lower electronic states, 5 runs (149 to 153 atoms): 929 to 2,832 s each on 32 vCPUs (AMD EPYC, Intel Xeon).", "r²SCAN+rVV10 search for a saddle in the DFT code, with the learned potential PET-MAD choosing the steps, 5 runs (149 to 153 atoms): 903 to 7,654 s each on 16 vCPUs (AMD EPYC, Intel Xeon).", "r²SCAN+rVV10 search for a saddle in the DFT code, with the learned potential PET-MAD choosing the steps, 2 runs (149 to 153 atoms): 2,741 to 14,765 s each on 32 vCPUs (Intel Xeon).", "rev-vdW-DF2 single point, with a search for lower electronic states, 4 runs (144 to 153 atoms): 459 to 1,118 s each on 16 vCPUs (AMD EPYC, Intel Xeon).", "optB88-vdW single point, with a search for lower electronic states, 4 runs (144 to 153 atoms): 521 to 1,511 s each on 16 vCPUs (AMD EPYC).", "rev-vdW-DF2 single point of a molecule in the DFT code, with a search for lower electronic states (5 atoms): 14 s on 8 vCPUs (AMD EPYC).", "optB88-vdW single point of a molecule in the DFT code, with a search for lower electronic states (5 atoms): 13 s on 8 vCPUs (AMD EPYC).", "rev-vdW-DF2 single point, with a search for lower electronic states, 6 runs (149 to 153 atoms): 376 to 1,443 s each on 32 vCPUs (AMD EPYC, Intel Xeon).", "optB88-vdW single point, with a search for lower electronic states, 6 runs (149 to 153 atoms): 455 to 1,049 s each on 32 vCPUs (AMD EPYC, Intel Xeon)."]}